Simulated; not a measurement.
{"formula": "SrCa3N2I2", "space_group": "P3m1", "property": "relaxed structure and formation energy", "method": {"name": "r²SCAN", "program": "dft", "known_error": "On compounds other than oxides and halides in our tests, it missed measured formation enthalpies by 0.06 eV per atom and volumes by 1.6% on average. Its competing phases and elements may have used any of our builds. Put on one zero, their energies agreed within 0.13 meV per atom in nine of ten, but about one magnetic run in fifty ended in another state."}, "notes": ["A learned potential took the relaxation's first steps, and DFT finished it. No distortion of lower symmetry was looked for, except any that an order of spins or orbitals brings, so the crystal may be unstable against one.", "The values with spin–orbit coupling rest on a further run, with no atom moved. All the others leave it out.", "The hull is built from a list of measured and predicted phases of these elements, in the same method. Most of those were relaxed by a learned potential and then loosely by DFT, which in a few left the potential's cell as it was.", "A label such as Ca1 counts that element's sites, in the structure's order.", "Our list of phases has no other structure of this formula, so none was compared.", "The gap in r²SCAN is typically 20 to 30% too narrow, by our tests."], "structure": {"cell": {"a": 3.855, "c": 14.779}, "sites": [["Sr", "1a", 0, 0, 0], ["Ca", "1a", 0, 0, 0.3405], ["Ca", "1b", "1/3", "2/3", 0.5007], ["Ca", "1b", "1/3", "2/3", 0.8287], ["N", "1c", "2/3", "1/3", 0.4204], ["N", "1c", "2/3", "1/3", 0.9087], ["I", "1a", 0, 0, 0.6645], ["I", "1b", "1/3", "2/3", 0.1767]], "relaxed_in": "r²SCAN", "before_relaxation": {"source": "a calculated one from the Open Quantum Materials Database", "space_group": "P3m1", "cell": {"a": 3.851, "c": 14.827}, "sites": [["Sr", "1a", 0, 0, 0], ["Ca", "1a", 0, 0, 0.3405], ["Ca", "1b", "1/3", "2/3", 0.5003], ["Ca", "1b", "1/3", "2/3", 0.8281], ["N", "1c", "2/3", "1/3", 0.4203], ["N", "1c", "2/3", "1/3", 0.9083], ["I", "1a", 0, 0, 0.6639], ["I", "1b", "1/3", "2/3", 0.1766]]}}, "values": {"formation_energy_eV_per_atom": -1.351, "energy_above_hull_meV_per_atom": 10, "cohesive_energy_eV_per_atom": 3.87, "band_gap_eV": 2.61, "gap_is_direct": false, "least_direct_gap_eV": 2.66, "density_g_per_cm3": 4.28, "volume_Å3_per_atom": 23.77, "magnetic_order": "none", "formation_energy_with_spin_orbit_eV_per_atom": -1.343, "band_gap_with_spin_orbit_eV": 2.6, "least_direct_gap_with_spin_orbit_eV": 2.65, "dimensions_of_bonding": 3, "is_polar": true, "nearest_neighbours_Å": {"Ca–N": 2.52, "Sr–N": 2.6, "Ca–I": 3.29}, "neighbours": {"Sr": "3 N at 2.60 Å, 3 Ca at 3.37 Å and 3 I at 3.43 Å [SrN₃I₃ octahedron, angles 68 to 97°]", "Ca1 and Ca2": "3 N at 2.52 Å, 3 Ca at 3.25 Å and 3 I at 3.29 Å [CaN₃I₃ octahedron, angles 72 to 100°]", "Ca3": "3 N at 2.52 Å and 3 I at 3.29 Å [CaN₃I₃ octahedron, angles 72 to 100°]", "N1": "6 Ca at 2.52 Å", "N2": "3 Ca at 2.52 Å and 3 Sr at 2.60 Å", "I1": "6 Ca at 3.29 Å", "I2": "3 Ca at 3.29 Å and 3 Sr at 3.43 Å"}, "shortest_distances_of_other_pairs_Å": {"Sr–Sr": 3.85}, "lowest_mixture_of_other_formulas": [{"formula": "Ca2NI", "space_group": "P6_3/mmc", "share_of_atoms": 0.75, "formation_energy_eV_per_atom": -1.38, "structure_is_from": "the Materials Project"}, {"formula": "Sr2NI", "space_group": "R-3m", "share_of_atoms": 0.25, "formation_energy_eV_per_atom": -1.302, "structure_is_from": "the Materials Project"}], "energy_above_that_mixture_meV_per_atom": 10}, "notes_on_the_results": {"notes": ["Through its 3 N and 3 I, Sr shares a face with 1 Ca, edges with 6 Sr and 3 Ca, and corners with 9 Ca. Through its 3 N and 3 I, Ca1 shares a face with 1 Sr, edges with 9 Ca, and corners with 6 Sr and 3 Ca (Ca–N–Ca 180°). Through its 3 N and 3 I, Ca2 shares a face with 1 Ca, edges with 9 Ca, and corners with 9 Ca (Ca–N/I–Ca 140 to 180°). Through its 3 N and 3 I, Ca3 shares a face with 1 Ca, edges with 3 Sr and 6 Ca, and corners with 3 Sr and 6 Ca (Ca–I–Ca 140°).", "The formation energy is relative to fcc Sr (ferromagnetic in r²SCAN, unlike the real metal; the moments lower that metal by about 8 meV per Sr atom), fcc Ca, N₂ molecules and solid I₂.", "No moments survive from a start with parallel spins.", "The band gap is indirect, from K to M. The least direct gap lies at M."]}, "run_times": {"relaxation_and_ground_state": ["The learned potential PET-MAD, first guess at the structure, which DFT may not use (8 atoms): 15 s on 4 vCPUs (Intel Xeon).", "r²SCAN single point, 3 runs (8 atoms): from 4 s (36 k-points) to 14 s (72 k-points, spin-polarised) on 4 vCPUs (AMD EPYC), summing to 26 s.", "r²SCAN relaxation (8 atoms, 72 k-points, 4 steps): 7 s on 4 vCPUs (AMD EPYC).", "r²SCAN single point with band energies, 2 runs (8 atoms, 72 k-points): 13 s (bands at 57 k-points) and 16 s (bands at 11 k-points) on 4 vCPUs.", "r²SCAN+SOC single point with band energies (8 atoms, 36 k-points, bands at 9 k-points): 10 s on 4 vCPUs (AMD EPYC).", "Together these used 5.8 vCPU-minutes."]}}